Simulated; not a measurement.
{"formula": "LaCoRhSn2", "space_group": "P4/nmm", "property": "orbital make-up of the electronic states", "method": {"name": "r²SCAN, with Löwdin's projections of the states", "program": "our DFT code", "known_error": "In our tests on 61 crystals, our DFT code and VASP agreed within 0.05 eV on a centre and 1 point on a share nine times in ten, but another choice of orbitals often changes a share by 10 to 60% of itself, and typically moves a centre by 0.1 eV, or by 0.3 for an early metal's d and 0.7 for a metal's p."}, "notes": ["Our DFT code projects the states on free atoms' orbitals, made orthogonal by Löwdin's method, and our own script averages over energy, so counts and shares are approximate.", "A shell's centre is the mean energy of the middle 80% of its filled states, over all its element's atoms, and its marks are the means around their 10% and 90% points. Its count includes its share of the bonds, so a formally empty shell has one too.", "Energies are from the Fermi level, and states are counted down to −12 eV, or −17 for La 5d, Sn 5s and Sn 5p. A shell may have gaps between its marks, so its centre is a mean and needn't be a level. Weight in a distant band can pull a mark far out, and the centre too.", "Densities of states are of both spins, and are converged to about 5%, except beside narrow peaks and in dips. Those at the Fermi level are averaged over about 0.1 eV, so beside a steep edge they take in its tail.", "The rest of the states lies in shells that aren't named, such as most elements' outer s, or in no orbital, as between the atoms. Most metals' empty p shells aren't projected on, so their neighbours' counts and shares take in part of that weight.", "The d shell of La is wide enough to take in part of the neighbours' states, so its weight in the filled states and at the Fermi level can be too high.", "The f shell of La is empty in the free atom, so its count is mixed in from other states, and its weight in the filled states and at the Fermi level depends much on the projection.", "These states are calculated without spin–orbit coupling, which would split Sn 5p.", "The remaining notes are on the crystal's structure and ground state.", "r²SCAN puts the magnetic metals Cr, Fe and Co too low in energy beside many of their compounds, so one that has been made can seem unstable, most of all where that element is among its competing phases.", "r²SCAN can give a metal moments that are too large, or that the real one lacks, and can choose the wrong order."], "caution": "The crystal's structure or ground state is in some doubt; see the notes after the results.", "structure": {"origin_choice": 2, "cell": {"a": 4.46, "c": 10.595}, "sites": [["La", "2c", 0.25, 0.25, 0.2539], ["Co", "2c", 0.25, 0.25, 0.6303], ["Rh", "2a", 0.75, 0.25, 0], ["Sn", "2b", 0.75, 0.25, 0.5], ["Sn", "2c", 0.25, 0.25, 0.8683]], "relaxed_in": "r²SCAN", "starting_structure": "a calculated one from the Open Quantum Materials Database"}, "values": {"filled_shells": {"La 5d": {"electrons_per_atom": 2.1, "centre_eV": -2.4, "lower_mark_eV": -6.9, "upper_mark_eV": -0.4}, "La 4f": {"electrons_per_atom": 0.2, "centre_eV": -1.53, "lower_mark_eV": -4.3, "upper_mark_eV": -0.3}, "Co 3d": {"electrons_per_atom": 7.9, "centre_eV": -1.67, "lower_mark_eV": -3.1, "upper_mark_eV": -0.5}, "Rh 4d": {"electrons_per_atom": 8.4, "centre_eV": -2.48, "lower_mark_eV": -4.0, "upper_mark_eV": -1.3}, "Sn 5s": {"electrons_per_atom": 1.4, "centre_eV": -7.75, "lower_mark_eV": -9.4, "upper_mark_eV": -3.5}, "Sn 5p": {"electrons_per_atom": 2.7, "centre_eV": -2.96, "lower_mark_eV": -5.6, "upper_mark_eV": -0.8}}, "states_at_the_fermi_level_per_eV_per_atom": 0.52, "mean_states_per_eV_per_atom_in_ranges_from_the_fermi_level": {"−1.5 to 0 eV": 0.92, "−0.3 to 0 eV": 0.57, "0 to 0.3 eV": 0.62, "0 to 1.5 eV": 0.57}, "shares_at_the_fermi_level_percent": {"Co 3d": 30, "La 5d": 22, "Sn 5p": 21, "Rh 4d": 16, "La 4f": 3, "Sn 5s": 2, "the rest": 7}, "states_at_the_fermi_level_per_eV_per_atom_of_its_element": {"La 5d": 0.57, "La 4f": 0.068, "Co 3d": 0.77, "Rh 4d": 0.41, "Sn 5s": 0.023, "Sn 5p": 0.27}}, "ground_state": {"method": "r²SCAN", "program": "our DFT code", "energy_above_hull_meV_per_atom": 124, "magnetic_order": "antiferromagnetic"}, "notes_on_the_results": {"notes": ["Within 1.5 eV of the Fermi level the density of states, per eV and atom and averaged over about 0.1 eV, is highest (1.47) at −0.90 eV. Within 1.5 eV of the Fermi level it is lowest (0.40) at +1.15 eV.", "The remaining notes are on the crystal's structure and ground state.", "In its magnetic order, a distortion strains the crystal by up to 0.5%, which is averaged out in the structure that is given."]}, "run_times": {"this_property": ["Our DFT code, r²SCAN single point with density of states (20 atoms, 144 k-points, 847-point k-mesh for the density of states, spin-polarised): 93 s on 16 vCPUs (AMD EPYC)."]}}